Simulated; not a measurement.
{"formula": "RbTl2I3", "space_group": "I4/mmm", "property": "refractive index and optical absorption", "method": {"name": "r²SCAN+rVV10 by independent particles, moved to HSE06's gap, without excitons, local fields, phonons or spin–orbit coupling", "program": "dft", "known_error": "In our tests on 54 crystals with direct gaps over 1.2 eV, it missed the refractive index measured below the gap by 3% on average, while Abbe numbers were about a quarter too high, and absorption near the edge was often only half the measured."}, "notes": ["If p, d or f levels of Tl and I form a band edge, spin–orbit coupling mixes them, which can shrink the spread between polarisations.", "The onsets share the error of HSE06's gap. In our tests on ten halides of Tl or Pb, HSE06 without spin–orbit coupling missed the measured gap by 0.3 eV on average, either way.", "In our tests on five halides of Tl or Pb, HSE06's gap with the coupling was 0.4 to 1.0 eV narrower than the measured one.", "Coordinates of k are in the reciprocal axes of the conventional cell.", "The remaining notes are on the crystal's structure and ground state.", "Without spin–orbit coupling, the gap in r²SCAN+rVV10 of a halide of Tl or Pb is typically about 10% too narrow.", "With spin–orbit coupling a gap in r²SCAN+rVV10 is usually too narrow, so it needn't be nearer the real one than the gap without."], "caution": "Some of these results are doubtful; see the notes after them.", "values": {"refractive_index_at_long_wavelengths": 2.14, "electronic_permittivity": 4.58, "refractive_index_at_589_nm": 2.27, "refractive_index_at_589_nm_by_polarisation": {"across c": 2.28, "along c": 2.25}, "birefringence_at_long_wavelengths": 0.018, "birefringence_at_589_nm": 0.037, "abbe_number": 11, "onset_of_direct_absorption_at_1_per_μm_eV": 3.17, "onset_above_band_gap_eV": 0.03, "onset_of_direct_absorption_at_10_per_μm_eV": 3.85, "direct_absorption_at_589_nm_per_μm": 0, "efficiency_of_an_ideal_solar_cell_0.5_μm_thick_by_direct_absorption_percent": 2.8}, "structure": {"cell": {"a": 4.996, "c": 21.206}, "sites": [["Rb", "2a", 0, 0, 0], ["Tl", "4e", 0, 0, 0.3331], ["I", "2b", 0, 0, 0.5], ["I", "4e", 0, 0, 0.1702]], "relaxed_in": "r²SCAN+rVV10", "starting_structure": "a calculated one, made by putting other elements into a structure from the Materials Project or the Crystallography Open Database and relaxing it with the learned potential PET-OMat"}, "ground_state": {"method": "r²SCAN+rVV10", "program": "dft", "energy_above_hull_meV_per_atom": 20, "magnetic_order": "none"}, "notes_on_the_results": {"notes": ["Every transition is moved up by 0.35 eV, which makes the least direct gap 3.17 eV, as in HSE06. The band gap in HSE06 is 3.15 eV, and without phonons nothing is absorbed between the two.", "The transition across r²SCAN+rVV10's least direct gap, at the zone-boundary point k = (0.5, 0, 0.5), is allowed: its Kane energy 2|p|²/m is 1.25 eV, as a mean over polarisations (1.8 across c and 0.08 along c).", "Some polarisation reaches 1 per μm at 3.17 eV, and at 3.52 eV all of them do, a spread of 0.35 eV. By axis, it is first reached at 3.17 eV across c and 3.52 eV along c.", "Up to 10 eV, the mean ε₂, smoothed by 0.1 eV, has peaks of 9.7 at 4.9 eV, 4.4 at 6.6 eV and 4.0 at 8.5 eV.", "Sunlight (AM1.5G) offers 1.2 mA/cm² above the band gap of 3.15 eV, of which a film 500 nm thick on a mirror, with no reflection at its front, absorbs 1.1. With only the radiative loss of a perfect absorber with that gap, a film's efficiency would be 2.8%.", "Spin–orbit coupling, which is left out, narrows the least direct gap by 0.42 eV, and may move the onsets by as much. A solar cell's efficiency could be far from this one."]}, "run_times": {"this_property": ["HSE06 single point with band energies (6 atoms, 75 k-points, bands at 2 k-points): 17 s on 16 vCPUs (AMD EPYC).", "r²SCAN+rVV10 single point with independent-particle optics (6 atoms, 64 k-points, 87 bands, k·p interpolation between the k-points): 39 s on 4 vCPUs (AMD EPYC).", "r²SCAN+rVV10 single point with independent-particle optics (6 atoms, 64 k-points, 1 k-point for the optics, 18 empty bands): 17 s on 4 vCPUs (AMD EPYC).", "Together these used 8.3 vCPU-minutes."]}}